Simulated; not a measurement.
{"formula": "Ca2CuAuAs2", "space_group": "P-6m2", "property": "band gap", "method": {"name": "HSE06, without phonons or spin–orbit coupling, but for the values that name the coupling", "program": "dft", "known_error": "In our tests HSE06 closed several narrow gaps, of up to 0.3 eV, and an optical one of 0.75 eV. A zero can also be false where the real crystal has a lower symmetry."}, "values": {"band_gap_eV": 0.0, "band_gap_with_spin_orbit_eV": 0.0}, "structure": {"cell": {"a": 4.306, "c": 7.939}, "sites": [["Ca", "2g", 0, 0, 0.2469], ["Cu", "1c", "1/3", "2/3", 0], ["Au", "1f", "2/3", "1/3", 0.5], ["As", "1d", "1/3", "2/3", 0.5], ["As", "1e", "2/3", "1/3", 0]], "relaxed_in": "r²SCAN", "starting_structure": "a calculated one from the Open Quantum Materials Database"}, "ground_state": {"method": "r²SCAN", "program": "dft", "energy_above_hull_meV_per_atom": 27, "band_gap_eV": 0.0, "band_gap_with_spin_orbit_eV": 0.0, "magnetic_order": "none"}, "notes_on_the_results": {"notes": ["The valence and conduction bands overlap, by at least 0.14 eV.", "When HSE06 is made self-consistent with spin–orbit coupling, any gap is still under 0.05 eV.", "The remaining notes are on the crystal's structure and ground state.", "The crystal's relaxation began in space group P3m1 with 6 atoms in the primitive cell, and ended within 0.03 Å of the higher symmetry of space group P-6m2."]}, "run_times": {"this_property": ["HSE06 single point with band energies (6 atoms, 196 k-points, bands at 6 k-points): 32 s on 16 vCPUs (AMD EPYC).", "HSE06+SOC single point (6 atoms, 196 k-points): 2.4 min on 16 vCPUs (AMD EPYC).", "Together these used 47 vCPU-minutes."]}}